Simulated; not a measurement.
{"formula": "Ag2SnTe3", "space_group": "Cc", "property": "electric field gradients and quadrupole couplings", "method": {"name": "r²SCAN+rVV10", "program": "dft", "known_error": "In our tests on 74 crystals, 83 quadrupole couplings of various elements lay typically 10% from the measured ones, and within 25% four times in five, though small ones can be far off."}, "notes": ["The gradients are for atoms at rest. Vzz is the tensor's principal value of largest size. A site's number counts its element's sites in the structure's order.", "Spin–orbit coupling is left out, which can move the gradients at and beside Sn and Te. In our tests it moved some heavy elements' by next to nothing, and Bi's in Bi₂Se₃ by over half.", "The remaining notes are on the crystal's structure and ground state.", "r²SCAN+rVV10 puts Cu's and Ag's filled d levels too high, so such a compound's gap is typically 0.6 to 1.1 eV too narrow, and can close."], "caution": "Some of these results are doubtful; see the notes after them.", "values": {"sites": {"Ag1": {"Vzz_1e21_V_per_m2": 7.29, "asymmetry": 0.15, "Vzz_axis": "at 70° to its shortest bond (to Te)"}, "Ag2": {"Vzz_1e21_V_per_m2": 1.96, "asymmetry": 0.81, "Vzz_axis": "at 82° to its shortest bond (to Te)"}, "Sn": {"Vzz_1e21_V_per_m2": -8.96, "asymmetry": 0.83}, "Te1": {"Vzz_1e21_V_per_m2": -39.4, "asymmetry": 0.55}, "Te2": {"Vzz_1e21_V_per_m2": 47.5, "asymmetry": 0.15}, "Te3": {"Vzz_1e21_V_per_m2": 47.0, "asymmetry": 0.01}}}, "structure": {"cell": {"a": 7.773, "b": 13.669, "c": 7.814, "beta": 108.41}, "sites": [["Ag", "4a", 0, 0.0878, 0], ["Ag", "4a", 0.0363, 0.2592, 0.5285], ["Sn", "4a", 0.0391, 0.414, 0.034], ["Te", "4a", 0.3881, 0.0813, 0.1495], ["Te", "4a", 0.4082, 0.249, 0.6565], ["Te", "4a", 0.4105, 0.4144, 0.131]], "relaxed_in": "r²SCAN+rVV10", "starting_structure": "a calculated one from the Open Quantum Materials Database"}, "ground_state": {"method": "r²SCAN+rVV10", "program": "dft", "energy_above_hull_meV_per_atom": 39, "magnetic_order": "none"}, "notes_on_the_results": {"notes": ["By Löwdin's projections, Ag1's d orbitals hold 9.89 electrons, and dxy + dx²−y² − (dxz + dyz)/2 − dz² is 0.00, with z along the axis of Vzz; Ag2's d orbitals hold 9.88 electrons, and dxy + dx²−y² − (dxz + dyz)/2 − dz² is +0.01, with z along the axis of Vzz. These counts move charge from anions to cations, so they compare only between sites with like neighbours, and to about 0.03 electron. A positive imbalance makes Vzz more positive, but uneven p orbitals, which aren't counted, often outweigh it.", "Where the asymmetry is near 1, Vzz's sign and axis say little."]}, "run_times": {"this_property": ["r²SCAN+rVV10 single point with electric field gradients (12 atoms, 96 k-points): 20 s on 16 vCPUs (AMD EPYC).", "r²SCAN+rVV10 single point (12 atoms, 96 k-points): 25 s on 16 vCPUs (AMD EPYC).", "Together these used 12 vCPU-minutes."]}}